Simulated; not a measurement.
{"material": "amorphous Ti₅₅Zr₄₅ oxide", "family": "amorphous high-κ oxides", "design": {"base": "Zr", "second": "Ti", "second_percent": 55, "third": null, "third_percent": 0, "fourth": null, "fourth_percent": 0, "nitrogen": 0}, "nominal_atomic_percent": {"O": 66.67, "Ti": 18.33, "Zr": 15.0}, "method": "One cell of this glass, which learned potentials quenched from the melt and DFT then relaxed. One cell's values scatter about the glass's. Springs kept the hot anions from pairing. So fast a quench leaves more disorder than a real glass has, and the composition may really crystallise or unmix. VASP then calculated the cells in r²SCAN+rVV10 at one k-point, without spin. A cell counts as relaxed if no force is over 0.15 eV/Å. A learned potential proposes how the ions follow a strain or a field, and directions in which it slides are pinned. That can leave one cell's modulus a fifth too high. The moduli are Voigt's averages, an upper bound. Neighbours are counted within 1.32 times the cation's usual distance to its three nearest anions, and their means are over the cations. The mean bond length averages each kind of bond's median. The formation energy is from the elements' crystals and molecules, whose runs had their own cutoff and k-meshes, with no correction. The electrons' responses are plain r²SCAN's. The spectrum is of independent electrons on a finer mesh, with the empty bands raised by HSE06's shift. Tauc's line is fitted where α is 30,000 to 200,000 per cm, and no gap is given where it ends well below the cells' lowest transitions. The index is at 633 nm, from ε∞ in a finite field, with that spectrum's dispersion.", "check_against_measurements": {"summary": "Against measurements on dense films and bulk glasses of oxides and oxynitrides, this method's mean error, and its root-mean-square error in a change, were: density 1% low and 5% (45 cases); Young's modulus 18% low and 21% (29 cases); index 1% high and 3% (34 cases); dielectric constant κ 3% low and 37% (76 cases); Tauc gap 13% low and 23% (31 cases, and 1 with no value). Over amorphous materials of all sorts, they were 1% high and 2% for 50 bond lengths, and 1% high and 13% for 53 coordination numbers. No formation energy or thermal conductivity was compared.", "properties": {"density": {"bar": "met", "least_change_taken_as_resolved": "12%"}, "Young's modulus": {"bar": "missed, with an error in a change of 21% (23% among films), against a bar of 11% and 64% for predicting no change", "least_change_taken_as_resolved": "26%"}, "refractive index": {"bar": "missed, with an error in a change of 4.1% among films, against a bar of 3.5% and 19% for predicting no change", "least_change_taken_as_resolved": "7%"}, "dielectric constant κ": {"bar": "missed, with an error in a change of 37% (45% among films), against a bar of 15% and 90% for predicting no change", "least_change_taken_as_resolved": "57%"}, "Tauc gap": {"bar": "missed, with an error in a change of 23%, against a bar of 9% and 39% for predicting no change", "least_change_taken_as_resolved": "26%"}, "mean bond length": {"bar": "missed, with an error in a change of 2.7% among films, against a bar of 2% and 22% for predicting no change", "least_change_taken_as_resolved": "4%"}, "mean coordination number": {"bar": "missed, with an error in a change of 13% (15% among films), against a bar of 10% and 69% for predicting no change", "least_change_taken_as_resolved": "17%"}}}, "known_limit": "In the comparison with measurements, five of nine films with much La or Zr had a calculated κ of 1.6 to 1.8 times the measured one, though two of LaLuO₃ had a third too little. So a rise in κ that comes from adding either may not be real.", "atoms_in_the_cell": {"O": 66, "Ti": 18, "Zr": 15}, "density_g_per_cm3": 4.667, "youngs_modulus_gpa": 117.352, "mean_coordination": 6.121, "mean_bond_length_angstrom": 2.038, "formation_energy_ev_per_atom": -3.448, "bulk_modulus_gpa": 97.629, "shear_modulus_gpa": 45.147, "failures": [], "structure_from_the_learned_potential": {"cubic_cell_side_angstrom": 10.574, "positions_angstrom": {"O": [[8.478, 2.866, 5.166], [7.633, 9.255, 1.035], [5.589, 6.733, 9.806], [3.03, 3.405, 6.158], [0.331, 2.177, 6.025], [3.983, 1.117, 7.081], [6.343, 3.992, 6.281], [7.716, 5.95, 7.828], [6.151, 9.477, 3.881], [3.41, 6.229, 3.237], [9.256, 9.399, 8.336], [7.654, 4.54, 3.339], [3.269, 0.665, 9.598], [2.839, 8.958, 0.578], [0.584, 1.796, 0.081], [6.217, 6.667, 4.393], [2.855, 6.51, 8.441], [2.299, 0.812, 1.527], [1.769, 3.572, 3.842], [5.455, 6.775, 7.045], [0.839, 1.143, 3.703], [0.438, 7.189, 0.852], [2.81, 0.537, 4.986], [4.395, 4.31, 8.117], [2.004, 8.86, 6.477], [0.606, 4.47, 1.214], [6.838, 4.289, 9.478], [10.347, 7.519, 7.29], [3.301, 9.091, 3.065], [8.709, 10.45, 3.129], [5.65, 1.913, 5.321], [9.189, 3.835, 7.788], [10.26, 5.735, 9.019], [8.735, 1.375, 8.706], [0.812, 5.09, 6.323], [4.256, 8.548, 5.345], [6.933, 9.952, 9.022], [10.476, 10.025, 5.581], [0.583, 9.191, 2.59], [1.607, 3.721, 8.553], [3.139, 6.261, 0.812], [8.231, 0.658, 6.222], [3.133, 6.114, 6.055], [5.278, 10.555, 0.592], [7.862, 1.254, 0.682], [8.746, 5.666, 5.567], [8.298, 7.036, 10.071], [5.897, 10.089, 6.797], [7.783, 8.256, 6.147], [4.127, 8.845, 8.37], [1.258, 8.817, 9.05], [3.166, 3.49, 1.494], [8.744, 7.368, 2.333], [0.786, 0.607, 8.257], [9.237, 3.37, 10.261], [1.444, 7.473, 4.118], [6.03, 2.017, 8.147], [9.949, 9.668, 0.199], [10.498, 5.468, 3.511], [9.663, 2.845, 2.827], [6.893, 2.16, 2.87], [5.391, 7.862, 1.87], [4.74, 0.686, 3.012], [5.829, 5.184, 1.387], [8.469, 5.168, 1.012], [4.839, 4.033, 3.638]], "Ti": [[5.15, 7.931, 3.684], [8.388, 10.564, 9.951], [1.845, 2.208, 5.153], [3.59, 7.758, 6.847], [8.549, 4.943, 9.534], [4.748, 2.768, 6.898], [6.281, 3.398, 4.286], [5.905, 5.511, 8.449], [7.049, 6.636, 6.061], [0.501, 9.543, 7.37], [4.162, 4.915, 1.977], [3.793, 10.427, 1.694], [7.66, 9.738, 7.157], [9.915, 5.79, 7.114], [10.138, 5.795, 1.703], [9.372, 9.077, 2.001], [2.614, 4.782, 7.576], [9.133, 4.399, 4.266]], "Zr": [[7.753, 2.509, 7.152], [3.723, 7.506, 9.914], [10.109, 7.748, 9.46], [4.794, 0.073, 5.136], [1.537, 9.569, 4.42], [9.554, 1.143, 4.56], [1.913, 5.568, 4.582], [10.568, 2.52, 8.849], [2.175, 7.62, 2.093], [8.16, 3.127, 1.533], [4.969, 0.196, 8.689], [7.033, 6.916, 1.094], [1.56, 0.004, 10.188], [6.67, 0.184, 2.17], [1.372, 2.682, 1.921]]}}, "structure_relaxed_by_dft": {"cubic_cell_side_angstrom": 10.535, "positions_angstrom": {"O": [[8.474, 2.945, 5.219], [7.591, 9.102, 1.087], [5.686, 6.537, 9.738], [2.984, 3.479, 6.117], [0.334, 2.16, 6.081], [3.687, 1.249, 7.428], [6.313, 3.999, 6.256], [7.78, 6.035, 7.704], [6.06, 9.356, 3.711], [3.477, 6.237, 3.238], [9.191, 9.419, 8.28], [7.587, 4.519, 3.332], [3.296, 0.602, 9.966], [2.822, 8.859, 0.568], [0.581, 1.818, 0.104], [6.217, 6.646, 4.283], [2.923, 6.526, 8.47], [2.142, 0.722, 1.66], [1.751, 3.542, 3.856], [5.494, 6.769, 6.966], [0.804, 1.154, 3.753], [0.447, 7.17, 0.838], [2.834, 0.536, 5.027], [4.384, 4.297, 8.093], [2.013, 8.864, 6.482], [0.683, 4.441, 1.18], [6.987, 4.091, 9.014], [10.312, 7.544, 7.265], [3.316, 9.107, 3.005], [8.675, 10.396, 3.139], [5.37, 1.908, 5.316], [9.283, 3.88, 7.749], [10.238, 5.755, 8.988], [8.718, 1.423, 8.685], [0.822, 5.129, 6.298], [4.218, 8.468, 5.275], [6.893, 9.941, 8.948], [10.43, 10.015, 5.572], [0.59, 9.145, 2.564], [1.633, 3.764, 8.57], [3.134, 6.161, 0.823], [8.105, 0.753, 6.215], [3.132, 6.142, 6.08], [5.354, 10.402, 0.497], [7.794, 1.255, 0.676], [8.747, 5.734, 5.46], [8.261, 6.992, 10.036], [5.748, 10.104, 6.715], [7.741, 8.349, 6.009], [4.145, 8.81, 8.419], [1.217, 8.811, 9.033], [3.199, 3.396, 1.525], [8.752, 7.293, 2.381], [0.801, 0.619, 8.29], [9.208, 3.373, 10.244], [1.494, 7.46, 4.121], [5.977, 1.921, 8.096], [9.874, 9.671, 0.217], [10.523, 5.448, 3.475], [9.592, 2.878, 2.805], [6.921, 2.086, 2.995], [5.272, 7.627, 1.736], [4.723, 0.73, 2.832], [5.911, 4.877, 1.304], [8.468, 5.147, 0.997], [4.822, 4.065, 3.649]], "Ti": [[5.005, 7.746, 3.581], [8.362, 0.044, 9.847], [1.844, 2.2, 5.192], [3.559, 7.792, 6.863], [8.582, 4.938, 9.485], [4.604, 2.678, 6.947], [6.219, 3.365, 4.35], [5.926, 5.459, 8.267], [7.086, 6.703, 5.955], [0.474, 9.539, 7.347], [4.214, 4.815, 1.932], [3.752, 10.448, 1.491], [7.527, 9.787, 7.086], [9.851, 5.816, 7.054], [10.158, 5.737, 1.664], [9.319, 9.02, 2.039], [2.625, 4.839, 7.588], [9.103, 4.399, 4.207]], "Zr": [[7.692, 2.67, 7.241], [3.881, 7.418, 9.982], [10.06, 7.752, 9.421], [4.796, 10.51, 4.904], [1.539, 9.556, 4.387], [9.471, 1.182, 4.587], [1.954, 5.519, 4.589], [0.057, 2.537, 8.817], [2.164, 7.588, 2.088], [8.008, 3.144, 1.537], [4.902, 0.202, 8.765], [7.082, 6.856, 1.141], [1.448, 10.508, 10.24], [6.647, 0.153, 2.127], [1.349, 2.633, 1.954]]}}, "run_times": ["melt and quench on the learned potential PET-MAD-S 1.6 (with VASP's single points, to correct its pressure), 6 runs (99 to 102 atoms): 6,409 to 12,103 s each on 4 vCPUs (AMD EPYC).", "r²SCAN+rVV10 relaxation in VASP, 6 runs (99 to 102 atoms): 828 to 2,862 s each on 16 vCPUs (AMD EPYC, Intel Xeon).", "r²SCAN response to a field in VASP, 4 runs (99 to 102 atoms): 1,087 to 2,341 s each on 16 vCPUs (AMD EPYC, Intel Xeon).", "r²SCAN+rVV10 force constants in VASP, 4 runs (99 to 102 atoms): 510 to 1,235 s each on 16 vCPUs (AMD EPYC, Intel Xeon).", "r²SCAN+rVV10 elastic constants in VASP, 6 runs (99 to 102 atoms): 1,391 to 4,184 s each on 16 vCPUs (AMD EPYC).", "HSE06 levels in VASP, 4 runs (99 to 102 atoms): 283 to 403 s each on 16 vCPUs (AMD EPYC, Intel Xeon).", "r²SCAN optical spectrum in VASP, 4 runs (99 to 102 atoms): 512 to 1,194 s each on 16 vCPUs (AMD EPYC, Intel Xeon)."]}